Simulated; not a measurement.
{"step": "the O vacancy + H₂ → 2 H on its cations", "site": "a vacancy of O", "place": "1.1 Å into the amorphous HfO₂ from interface 1, monolayer WS₂ under amorphous HfO₂", "stack": "amorphous HfO₂ on monolayer WS₂", "series": ["the reactions of one O vacancy (at O160, a vacancy of O) in a stack of amorphous HfO₂ on monolayer WS₂, by the reagent", "the step the O vacancy + H₂ → 2 H on its cations, at the O vacancy of amorphous HfO₂ in a stack of amorphous HfO₂ on monolayer WS₂, by its depth at interface 1, monolayer WS₂ under amorphous HfO₂", "the O vacancy + H₂ → 2 H on its cations, at the vacancy that O160 leaves in a stack of amorphous HfO₂ on monolayer MoS₂, and in stacks of the same bonding, by the sheet's metal"], "model": "The clean cell has 198 atoms and is 12.7 × 11.0 Å in the plane. It repeats 6 Å of monolayer WS₂ and 13 Å of amorphous HfO₂, with no vacuum. The periodic stack alternates unstrained monolayer WS₂ with amorphous HfO₂, whose outermost O atoms are 11 Å apart, across van der Waals gaps. One S atom has a weak bond of 2.9 Å to an exposed Hf. The oxide's faces have 2.9 hydroxyl groups per nm². The oxide was melted and quenched alone, between flat walls, on the learned potential NEP89, and then annealed on the learned potential PET-MAD, while a restraint kept the film from polarising along the normal. This one was chosen from 8 that r²SCAN+rVV10 relaxed, by their energies, gaps, built-in fields and odd coordinations. It was made with Mo, of which W then replaced all. r²SCAN+rVV10 aged it by keeping whichever of 294 local disturbances lowered it without ordering the glass further, and relaxed its atoms and its period. It is one model of many possible local structures.", "method": "Plane-wave PAW DFT in our DFT code, with waves that fade out about a cutoff of 510 eV and end at 561, the one k-point (¼, ¼, ¼) and 0.01 eV of Gaussian smearing. A model of springs sketched routes for this step, with its possible partners and the sides from which they meet. PET-MAD and another learned potential followed those, and proposed 2 routes. The meta-GGA r²SCAN took a single point at each one's top, and relaxed the ends of the lowest 1, with all atoms free in a fixed lattice. It ran a climbing-image nudged elastic band of five inner images on 1 of them. The values in the screened hybrid HSE06, the double range-separated hybrid HISS and the GGA RPBE are single points on r²SCAN's structures. In this stack r²SCAN has rVV10 and HSE06 has D3(BJ), and the others have no dispersion. The periodic images of each stage's fitted dipole are removed by this study's own model of layered dielectrics. In the model that corrects for periodic images, the sheet has its bulk crystal's permittivities over one layer's spacing, and a further 0.6 Å of vacuum, with smoothed edges, parts it from the insulator on each side. That width was fitted to the far atoms' potentials in 58 charged states of such stacks with glasses, and in five with h-BN. Every functional's start, top and end were solved with a search for lower electronic states. This is one step at one site of one model, and another mechanism can be lower. The energies have no vibrations, tunnelling or temperature.", "known_errors": "Against 10 measured activation energies of H₂'s reaction with dangling bonds and of the H's loss, with zero-point terms, HSE06 was 0.35 eV off on average (16% of their size). That missed our marks, but beat predicting no change between like cases. The others' mean misses were: HISS 0.36 eV (17%), r²SCAN 0.39 eV (18%). At the Si and Ge of a channel, its barriers counted from H₂ in the gas were on average 0.33 eV too low (21%), and its energies to free an H atom 0.48 eV too high (18%). Some of the measured barriers count from H₂ dissolved in the oxide, which could move that first error by 0.1 eV (6%) either way. Those are all in Si, SiGe, SiC or SiO₂, and no other material's, passivant's or step's energy was checked. In 162 cases drawn at random, a wider search from another seed found a top over 0.1 eV lower in r²SCAN for 11, by up to 1.05 eV (65% of its barrier). In 124 cases, VASP's r²SCAN barrier on the same structures differed by 0.01 eV on average (0.9%).", "notes": ["The hybrids' values are single points on r²SCAN's path.", "In HSE06, HISS, r²SCAN and RPBE the start has two electrons in the stack's own bands, or on atoms further from the site. Its energy then may depend on this thin cell, so no barrier or reaction energy uses it.", "In HSE06, HISS, r²SCAN and RPBE the top has two electrons in the stack's own bands, or on atoms further from the site. Its energy then may depend on this thin cell, so no barrier or reaction energy uses it."], "conventions": "The reaction energy is the end's less the start's. Each is this route's own local minimum, with the reactants or the products side by side, and their lowest form can lie well under it. Atoms keep their numbers in the clean stack, but for added ones and the site's own H, which follow those, and z runs across the layers. Each near atom is given in one periodic image, so a bond may cross the cell's edge. An IAO charge is an atom's charge in our DFT code's intrinsic atomic orbitals.", "bonds_in_r²SCAN": {"broken": ["W17–W29", "Hf69–O95", "Hf75–O99", "Hf75–O132", "H199–H200"], "formed": ["Hf69–H199", "Hf75–O95", "Hf75–H199", "Hf92–O174"]}, "paths": {"r²SCAN": {"distance_along_it_angstrom": [0.0, 1.11, 2.0, 3.06, 3.94, 4.98, 5.91], "uncorrected_energy_eV": [0.0, 0.07, 0.07, 0.28, -0.14, -0.78, -0.79], "lengths_angstrom": {"W17–W29": [2.86, 2.86, 2.86, 3.09, 3.16, 3.17, 3.17], "Hf69–O95": [2.64, 2.62, 2.59, 2.71, 2.84, 2.98, 2.99], "Hf69–H199": [2.34, 2.24, 2.22, 2.09, 1.98, 2.03, 2.02], "Hf69–H200": [2.28, 2.36, 2.39, 2.5, 2.26, 1.88, 1.88], "Hf75–O95": [3.12, 3.09, 2.63, 2.28, 2.31, 2.27, 2.26], "Hf75–O99": [2.36, 2.36, 2.54, 2.95, 3.15, 3.3, 3.33], "Hf75–O132": [2.17, 2.16, 2.23, 2.74, 3.06, 3.21, 3.25], "Hf75–H199": [3.34, 3.01, 3.02, 2.33, 1.95, 1.97, 1.98], "Hf92–O174": [2.99, 2.95, 2.71, 2.57, 2.58, 2.67, 2.69], "H199–H200": [0.77, 0.76, 0.77, 0.91, 1.59, 2.15, 2.14]}}}, "hydrogen's_vibrations_in_r²SCAN": {"moving_atoms_with_all_others_held": ["H199", "H200"], "harmonic_modes_per_cm": {"start": [313, 374, 469, 681, 960, 4026], "top": [440, 582, 743, 824, 1213, 1980], "end": [452, 660, 795, 1185, 1405, 1587]}, "note": "The top's unstable mode needs atoms that are held here, so it isn't among these, and the top's zero-point term keeps a mode too many.", "zero_point_energy_to_add_eV": {"barrier": {"H": -0.065, "D": -0.046}, "reverse_barrier": {"H": -0.019, "D": -0.013}, "reaction_energy": {"H": -0.046, "D": -0.032}}}, "electrons_in_HSE06": {"gap of monolayer WS₂, eV": 2.07, "start": {"iao_charges": {"H199": 0.02, "H200": 0.06, "Hf69": 1.57, "Hf75": 1.51}}, "top": {"iao_charges": {"H199": -0.16, "H200": 0.07, "Hf69": 1.52, "Hf75": 1.46}}, "end": {"iao_charges": {"H199": -0.28, "H200": -0.37, "Hf69": 1.42, "Hf75": 1.4}, "localised orbitals over the valence edge of monolayer WS₂": [{"eV": 0.32, "spin": "both", "filling": 1.0, "largest_shares": {"H200": 0.45, "Hf69": 0.07}}]}}, "ends_in_r²SCAN": {"start": [{"atom": "H199", "bonds_angstrom": {"H200": 0.766}}, {"atom": "H200", "bonds_angstrom": {"H199": 0.766, "Hf69": 2.275}, "bond_angles_degrees": [85.1]}, {"atom": "Hf69", "bonds_angstrom": {"O129": 1.922, "O124": 2.107, "O190": 2.12, "O178": 2.147, "O166": 2.207, "H200": 2.275, "O95": 2.641}}, {"atom": "Hf75", "bonds_angstrom": {"O128": 1.931, "O166": 2.0, "O143": 2.078, "O139": 2.115, "O132": 2.166, "O99": 2.365}}], "end": [{"atom": "H199", "bonds_angstrom": {"Hf75": 1.978, "Hf69": 2.021}, "bond_angles_degrees": [106.7]}, {"atom": "H200", "bonds_angstrom": {"Hf69": 1.885}}, {"atom": "Hf69", "bonds_angstrom": {"H200": 1.885, "H199": 2.021, "O190": 2.131, "O124": 2.137, "O129": 2.145, "O178": 2.159, "O166": 2.254}}, {"atom": "Hf75", "bonds_angstrom": {"O128": 1.954, "H199": 1.978, "O166": 1.978, "O143": 2.04, "O139": 2.1, "O95": 2.265}}]}, "near_atoms_in_r²SCAN_angstrom": {"start": {"H200": [1.36, 0.57, 0.52], "H199": [0.6, 0.57, 0.41], "S2": [-0.66, -0.33, -1.75], "Hf69": [0.94, -1.01, 2.1], "O128": [-3.09, 0.9, 0.86], "Hf75": [-1.99, 1.4, 2.36], "S7": [2.56, -0.34, -1.79], "S10": [0.95, 2.43, -1.76], "O166": [-1.04, -0.31, 2.79], "O190": [-0.27, -2.69, 1.63], "O139": [-0.73, 2.76, 1.35], "O95": [1.02, 1.38, 3.2], "O124": [2.96, -0.48, 1.85], "W6": [0.92, -1.25, -3.33], "S27": [0.94, -3.09, -1.77], "O178": [2.09, -2.74, 1.52], "Hf77": [1.32, 2.98, 1.94], "O183": [3.08, 2.25, 1.38], "Hf70": [-4.34, -0.56, 0.87], "O129": [0.99, -1.45, 3.97], "O143": [-1.29, 2.78, 3.75], "Hf83": [-1.01, -1.06, 4.76], "Hf63": [1.08, -4.37, 2.26], "Hf73": [3.83, -2.41, 2.42], "Hf74": [-1.83, 4.32, 2.22], "O99": [-3.48, 3.21, 2.12], "W17": [4.23, -1.17, -3.36], "O132": [-3.42, 1.41, 3.99], "W29": [-5.59, -1.14, -3.4], "Hf92": [-1.32, -4.47, 4.83], "O174": [-0.58, 3.76, 5.74]}, "top, those over 0.1 Å from the start": {"H200": [0.0, 0.0, 0.0], "H199": [0.13, 0.38, 0.82], "O128": [-2.71, 0.84, 0.96], "Hf75": [-1.39, 1.31, 2.32], "O166": [-1.04, -0.56, 2.89], "O190": [-0.21, -2.8, 1.63], "O139": [-0.63, 2.97, 1.27], "O95": [0.78, 1.42, 3.02], "Hf77": [1.4, 3.09, 1.81], "Hf70": [-4.12, -0.48, 0.99], "Hf83": [-0.95, -1.18, 4.83], "Hf74": [-1.98, 4.27, 2.13], "O99": [-3.61, 3.22, 2.03], "W17": [4.11, -1.25, -3.34], "O132": [-3.48, 1.49, 4.08], "W29": [-5.48, -1.27, -3.37], "Hf92": [-1.25, -4.71, 4.81], "O174": [-0.61, 3.92, 5.62]}, "end, those over 0.1 Å from the start": {"H200": [0.95, -1.21, -0.09], "H199": [0.26, 0.53, 0.93], "S2": [-0.63, -0.25, -1.79], "Hf69": [0.93, -1.17, 1.79], "O128": [-2.73, 0.88, 0.97], "Hf75": [-1.17, 1.24, 2.1], "S7": [2.52, -0.23, -1.79], "O166": [-1.01, -0.61, 2.8], "O190": [-0.24, -2.94, 1.58], "O139": [-0.57, 3.04, 1.21], "O95": [0.82, 1.5, 3.14], "W6": [0.95, -1.14, -3.36], "S27": [0.94, -2.96, -1.8], "O178": [2.17, -2.91, 1.46], "Hf77": [1.44, 3.08, 1.84], "Hf70": [-4.1, -0.48, 1.11], "O129": [1.04, -1.63, 3.88], "O143": [-1.52, 2.62, 3.56], "Hf83": [-0.92, -1.2, 4.74], "Hf74": [-2.04, 4.17, 2.16], "O99": [-3.78, 3.29, 1.95], "W17": [4.11, -1.13, -3.37], "O132": [-3.66, 1.51, 4.16], "W29": [-5.4, -1.13, -3.39], "Hf92": [-1.27, -4.73, 4.78], "O174": [-0.62, 3.76, 5.57]}}, "run_times": ["r²SCAN relaxation in our DFT code (198 atoms): 143 s on 16 vCPUs (AMD EPYC).", "r²SCAN single point with a search for lower states in our DFT code, 5 runs (197 to 199 atoms): 217 to 2,034 s each on 16 vCPUs (AMD EPYC, Intel Xeon).", "sketches of the reaction's routes from a model of springs: 4 s on 2 vCPUs (Intel Xeon).", "searches for saddles and their ends with a learned potential, and not DFT (199 atoms): 19 s on one shared H100.", "r²SCAN single point in our DFT code, 2 runs (199 atoms): 56 to 78 s each on 16 vCPUs (AMD EPYC, Intel Xeon).", "r²SCAN relaxation of a reaction's end in our DFT code, 5 runs (197 to 199 atoms): 274 to 1,901 s each on 16 vCPUs (AMD EPYC, AMD EPYC 9755, Intel Xeon).", "search of the reaction's routes with the learned potential PET-MAD (199 atoms): 807 s on 16 vCPUs (AMD EPYC).", "r²SCAN elastic band in our DFT code (199 atoms): 3,304 s on 16 vCPUs (Intel Xeon).", "HSE06 single point with a search for lower states in our DFT code, 5 runs (197 to 199 atoms): 2,434 to 8,101 s each on 32 vCPUs (AMD EPYC 9755, Intel Xeon).", "HISS single point with a search for lower states in our DFT code, 4 runs (197 to 199 atoms): 2,045 to 17,077 s each on 32 vCPUs (Intel Xeon).", "HISS single point with a search for lower states in our DFT code (198 atoms): 73 s on one H100.", "RPBE single point with a search for lower states in our DFT code, 5 runs (197 to 199 atoms): 111 to 826 s each on 16 vCPUs (AMD EPYC, Intel Xeon).", "r²SCAN displacements of hydrogen in our DFT code, 3 runs (199 atoms): 626 to 1,282 s each on 16 vCPUs (Intel Xeon)."]}